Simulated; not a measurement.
{"formula": "Ba3CuSi2", "space_group": "Pnma", "property": "Bader charges", "method": {"name": "r²SCAN, with Bader's analysis of the density", "program": "our DFT code", "known_error": "In our tests on over 100 crystals, our DFT code's and VASP's mean charges of an element differed by 0.01 e in the median, and by about 0.3 e at most, in perchlorates, where our DFT code's match a calculation with all the electrons."}, "notes": ["Sites are numbered by element in the order of the structure's list, and are given only where an element's atoms differ by 0.05 e or more.", "A Bader charge is not an oxidation state: in a salt it's usually smaller, and in an alloy it also counts how the atoms share the space.", "Our own script averages the atoms' charges, and gives any maximum of the density on a bond between two like atoms of a non-metal or metalloid to those atoms.", "Electrons between the atoms, as in an electride, count as an atom's unless the density has a maximum there."], "values": {"mean_charges_e": {"Ba": 1.14, "Cu": -0.44, "Si": -1.48}, "charges_of_unlike_sites_e": {"Ba1": 1.17, "Ba2": 1.09, "Ba3": 1.15, "Si1": -1.58, "Si2": -1.39}, "mean_basin_volumes_Å3": {"Ba": 32.1, "Cu": 20.8, "Si": 39.4}}, "structure": {"cell": {"a": 13.129, "b": 4.428, "c": 13.484}, "sites": [["Ba", "4c", 0.0667, 0.25, 0.1254], ["Ba", "4c", 0.1964, 0.25, 0.8012], ["Ba", "4c", 0.3862, 0.25, 0.057], ["Cu", "4c", 0.1353, 0.25, 0.3706], ["Si", "4c", 0.2916, 0.25, 0.4778], ["Si", "4c", 0.4458, 0.25, 0.8198]], "relaxed_in": "r²SCAN", "starting_structure": "a calculated one from the Alexandria database"}, "ground_state": {"method": "r²SCAN", "program": "our DFT code", "energy_above_hull_meV_per_atom": 100, "magnetic_order": "none"}, "run_times": {"this_property": ["Our DFT code, r²SCAN single point with Bader charges (24 atoms, 126 k-points): 35 s on 16 vCPUs (Intel Xeon)."]}}